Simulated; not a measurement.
{"formula": "Ti4Ta2In3N3", "space_group": "C2/c", "property": "electric field gradients and quadrupole couplings", "method": {"name": "r²SCAN", "program": "dft", "known_error": "In our tests on 74 crystals, 83 quadrupole couplings of various elements lay typically 10% from the measured ones, and within 25% four times in five, though small ones can be far off."}, "notes": ["The gradients are for atoms at rest. Vzz is the tensor's principal value of largest size. A coupling is the size of eQVzz/h, for the isotope's tabulated quadrupole moment Q (Stone, IAEA, INDC(NDS)-0833, 2021). A site's number counts its element's sites in the structure's order.", "Spin–orbit coupling is left out, which can move the gradients at and beside Ta and In. In our tests it moved some heavy elements' by next to nothing, and Bi's in Bi₂Se₃ by over half."], "values": {"sites": {"Ti1": {"Vzz_1e21_V_per_m2": 1.21, "asymmetry": 0.12, "isotope": "49Ti", "quadrupole_coupling_size_MHz": 7.22, "highest_NQR_line_MHz": 1.54}, "Ti2": {"Vzz_1e21_V_per_m2": 1.23, "asymmetry": 0.1, "isotope": "49Ti", "quadrupole_coupling_size_MHz": 7.36, "highest_NQR_line_MHz": 1.57}, "Ta": {"Vzz_1e21_V_per_m2": 6.91, "asymmetry": 0.05, "isotope": "181Ta", "quadrupole_coupling_size_MHz": 530, "highest_NQR_line_MHz": 114}, "In1": {"Vzz_1e21_V_per_m2": -20.7, "asymmetry": 0.01, "Vzz_axis": "at 36° to its shortest bond (to Ti)", "isotope": "115In", "quadrupole_coupling_size_MHz": 386, "highest_NQR_line_MHz": 64.4}, "In2": {"Vzz_1e21_V_per_m2": -20.7, "asymmetry": 0.02, "Vzz_axis": "at 37° to its shortest bond (to Ti)", "isotope": "115In", "quadrupole_coupling_size_MHz": 386, "highest_NQR_line_MHz": 64.3}, "N1": {"Vzz_1e21_V_per_m2": -0.07, "asymmetry": 0.5, "isotope": "14N", "quadrupole_coupling_size_MHz": 0.034, "highest_NQR_line_MHz": 0.03}, "N2": {"Vzz_1e21_V_per_m2": -0.12, "asymmetry": 0.67, "isotope": "14N", "quadrupole_coupling_size_MHz": 0.059, "highest_NQR_line_MHz": 0.054}}}, "structure": {"cell": {"a": 9.225, "b": 5.335, "c": 14.537, "beta": 102.19}, "sites": [["Ti", "8f", 0.1102, 0.0825, 0.0814], ["Ti", "8f", 0.2226, 0.0837, 0.4186], ["Ta", "8f", 0.0563, 0.4164, 0.9182], ["In", "4e", 0, 0.9179, 0.25], ["In", "8f", 0.1675, 0.4156, 0.2502], ["N", "4c", 0.25, 0.25, 0], ["N", "8f", 0.0855, 0.2439, 0.4999]], "relaxed_in": "r²SCAN", "starting_structure": "a calculated one from the Open Quantum Materials Database"}, "ground_state": {"method": "r²SCAN", "program": "dft", "energy_above_hull_meV_per_atom": 64, "magnetic_order": "none"}, "notes_on_the_results": {"notes": ["By Löwdin's projections, In1's p orbital along the axis of Vzz holds 1.06 electrons, and the two across it 0.67 each on average; In2's p orbital along the axis of Vzz holds 1.06 electrons, and the two across it 0.67 each on average. These counts move charge from anions to cations, so they compare only between sites with like neighbours, and to about 0.03 electron. In our tests such counts followed large changes of a gradient, but not always those of about 10%.", "At Ti1, Ti2, Ta, N1 and N2, a coarser mesh of k-points may change the gradient by up to a quarter, or by 0.04 × 10²¹ V/m² where it is small."]}, "run_times": {"this_property": ["r²SCAN single point with electric field gradients, 2 runs (24 atoms): 37 s (300 k-points) and 57 s (576 k-points) on 16 vCPUs (Intel Xeon).", "r²SCAN single point (24 atoms, 300 k-points): 60 s on 16 vCPUs (Intel Xeon).", "Together these used 41 vCPU-minutes."]}}